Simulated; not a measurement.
{"material": "amorphous Hf₄₂Y₃₈Zr₂₀ oxide", "family": "amorphous high-κ oxides", "design": {"base": "Hf", "second": "Y", "second_percent": 38, "third": "Zr", "third_percent": 20, "fourth": null, "fourth_percent": 0, "nitrogen": 0}, "nominal_atomic_percent": {"Hf": 14.95, "O": 64.41, "Y": 13.52, "Zr": 7.12}, "method": "One cell of this glass, which learned potentials quenched from the melt and DFT then relaxed. One cell's values scatter about the glass's. Springs kept the hot anions from pairing. So fast a quench leaves more disorder than a real glass has, and the composition may really crystallise or unmix. VASP then calculated the cells in r²SCAN+rVV10 at one k-point, without spin. A cell counts as relaxed if no force is over 0.15 eV/Å. A learned potential proposes how the ions follow a strain or a field, and directions in which it slides are pinned. That can leave one cell's modulus a fifth too high. The moduli are Voigt's averages, an upper bound. Neighbours are counted within 1.32 times the cation's usual distance to its three nearest anions, and their means are over the cations. The mean bond length averages each kind of bond's median. The formation energy is from the elements' crystals and molecules, whose runs had their own cutoff and k-meshes, with no correction. The electrons' responses are plain r²SCAN's. The spectrum is of independent electrons on a finer mesh, with the empty bands raised by HSE06's shift. Tauc's line is fitted where α is 30,000 to 200,000 per cm, and no gap is given where it ends well below the cells' lowest transitions. The index is at 633 nm, from ε∞ in a finite field, with that spectrum's dispersion.", "check_against_measurements": {"summary": "Against measurements on dense films and bulk glasses of oxides and oxynitrides, this method's mean error, and its root-mean-square error in a change, were: density 1% low and 5% (45 cases); Young's modulus 18% low and 21% (29 cases); index 1% high and 3% (34 cases); dielectric constant κ 3% low and 37% (76 cases); Tauc gap 13% low and 23% (31 cases, and 1 with no value). Over amorphous materials of all sorts, they were 1% high and 2% for 50 bond lengths, and 1% high and 13% for 53 coordination numbers. No formation energy or thermal conductivity was compared.", "properties": {"density": {"bar": "met", "least_change_taken_as_resolved": "12%"}, "Young's modulus": {"bar": "missed, with an error in a change of 21% (23% among films), against a bar of 11% and 64% for predicting no change", "least_change_taken_as_resolved": "26%"}, "refractive index": {"bar": "missed, with an error in a change of 4.1% among films, against a bar of 3.5% and 19% for predicting no change", "least_change_taken_as_resolved": "7%"}, "dielectric constant κ": {"bar": "missed, with an error in a change of 37% (45% among films), against a bar of 15% and 90% for predicting no change", "least_change_taken_as_resolved": "57%"}, "Tauc gap": {"bar": "missed, with an error in a change of 23%, against a bar of 9% and 39% for predicting no change", "least_change_taken_as_resolved": "26%"}, "mean bond length": {"bar": "missed, with an error in a change of 2.7% among films, against a bar of 2% and 22% for predicting no change", "least_change_taken_as_resolved": "4%"}, "mean coordination number": {"bar": "missed, with an error in a change of 13% (15% among films), against a bar of 10% and 69% for predicting no change", "least_change_taken_as_resolved": "17%"}}}, "atoms_in_the_cell": {"Hf": 15, "O": 64, "Y": 12, "Zr": 8}, "density_g_per_cm3": 7.637, "youngs_modulus_gpa": 174.988, "mean_coordination": 6.971, "mean_bond_length_angstrom": 2.217, "formation_energy_ev_per_atom": -3.823, "static_dielectric_constant": 25.302, "refractive_index": 2.143, "tauc_gap_ev": 5.322, "bulk_modulus_gpa": 151.675, "shear_modulus_gpa": 66.906, "electronic_dielectric_constant": 4.453, "hse06_gap_between_levels_at_gamma_ev": 5.07, "failures": [], "structure_from_the_learned_potential": {"cubic_cell_side_angstrom": 10.644, "positions_angstrom": {"Hf": [[4.801, 5.267, 4.803], [7.91, 0.77, 1.72], [6.764, 8.695, 10.323], [10.499, 9.006, 6.609], [3.358, 8.611, 10.633], [2.839, 0.087, 5.39], [0.206, 2.683, 0.523], [5.306, 9.103, 7.534], [5.342, 2.275, 3.433], [7.109, 3.859, 10.272], [3.141, 3.557, 10.142], [10.297, 2.009, 5.137], [5.062, 1.916, 7.254], [8.746, 6.769, 8.466], [10.288, 3.933, 8.125]], "O": [[10.302, 5.625, 9.35], [2.956, 5.828, 5.445], [1.937, 9.67, 9.675], [7.074, 2.693, 2.059], [3.416, 9.051, 4.515], [6.625, 2.981, 8.198], [0.6, 2.551, 6.931], [8.188, 8.704, 3.858], [1.153, 0.656, 4.331], [7.303, 5.426, 9.091], [6.424, 0.496, 3.349], [6.479, 7.939, 1.604], [4.659, 4.022, 6.663], [3.747, 3.402, 4.321], [0.996, 5.682, 3.17], [0.928, 5.241, 6.991], [2.019, 4.371, 0.943], [2.024, 1.604, 0.201], [9.636, 10.468, 5.666], [8.558, 7.568, 10.485], [6.233, 9.052, 5.68], [5.085, 4.39, 10.392], [6.296, 5.909, 6.235], [6.661, 0.379, 7.545], [4.981, 7.286, 10.226], [9.635, 1.172, 0.678], [6.837, 7.927, 8.335], [8.981, 5.07, 7.04], [7.301, 5.292, 1.29], [6.319, 10.301, 1.002], [9.028, 3.09, 9.524], [6.023, 1.989, 5.439], [1.105, 3.651, 4.804], [8.71, 2.035, 6.599], [8.819, 9.588, 1.627], [9.78, 4.176, 1.448], [3.735, 5.438, 2.924], [1.068, 2.435, 2.399], [3.791, 10.29, 1.205], [9.165, 3.695, 4.576], [4.275, 2.315, 1.51], [3.941, 7.637, 7.722], [4.961, 9.763, 9.514], [10.407, 7.64, 1.979], [8.456, 6.123, 3.739], [3.622, 7.879, 1.903], [0.54, 7.957, 5.011], [9.032, 1.09, 3.542], [10.228, 0.469, 8.675], [10.479, 8.094, 8.434], [2.06, 7.057, 10.365], [1.599, 9.952, 6.824], [3.006, 1.949, 6.624], [3.071, 4.863, 8.577], [1.054, 9.989, 1.805], [6.91, 1.736, 10.397], [1.152, 3.221, 9.352], [4.054, 1.926, 9.145], [6.35, 4.127, 4.005], [3.818, 0.821, 3.672], [4.269, 10.638, 6.856], [8.885, 7.558, 6.465], [8.109, 10.056, 9.635], [5.582, 6.991, 3.906]], "Y": [[7.475, 0.269, 5.311], [10.373, 5.674, 5.099], [5.169, 6.152, 1.458], [1.726, 0.897, 8.488], [2.454, 7.298, 3.72], [7.363, 3.809, 6.19], [5.109, 9.305, 2.978], [10.272, 9.609, 10.42], [5.201, 5.827, 8.368], [10.25, 9.734, 3.421], [1.866, 6.832, 8.251], [0.481, 6.005, 0.79]], "Zr": [[8.417, 7.532, 2.088], [2.473, 3.909, 6.391], [2.177, 4.06, 3.068], [7.255, 7.406, 5.15], [8.229, 1.185, 8.669], [8.212, 4.195, 2.799], [2.301, 0.793, 2.145], [4.984, 0.928, 0.103]]}}, "structure_relaxed_by_dft": {"cubic_cell_side_angstrom": 10.613, "positions_angstrom": {"Hf": [[4.787, 5.263, 4.795], [7.925, 0.771, 1.653], [6.735, 8.676, 10.307], [10.41, 9.144, 6.76], [3.343, 8.585, 0.003], [2.844, 0.094, 5.378], [0.219, 2.679, 0.503], [5.288, 9.069, 7.503], [5.326, 2.284, 3.402], [7.113, 3.824, 10.298], [3.142, 3.532, 10.117], [10.272, 2.009, 5.081], [5.054, 1.905, 7.229], [8.711, 6.748, 8.46], [10.248, 3.915, 8.072]], "O": [[10.263, 5.559, 9.338], [2.939, 5.819, 5.44], [1.932, 9.653, 9.642], [7.07, 2.74, 1.95], [3.433, 9.015, 4.533], [6.615, 2.949, 8.177], [0.586, 2.516, 6.897], [8.132, 8.71, 3.858], [1.184, 0.658, 4.291], [7.296, 5.388, 9.099], [6.443, 0.546, 3.29], [6.445, 7.946, 1.612], [4.672, 4.001, 6.64], [3.73, 3.392, 4.315], [0.977, 5.674, 3.165], [0.922, 5.212, 6.979], [1.984, 4.337, 0.929], [2.036, 1.601, 0.214], [9.624, 10.5, 5.567], [8.531, 7.55, 10.462], [6.167, 9.054, 5.626], [5.092, 4.359, 10.388], [6.268, 5.905, 6.232], [6.641, 0.354, 7.509], [4.963, 7.26, 10.213], [9.667, 1.108, 0.543], [6.798, 7.887, 8.323], [8.948, 5.099, 7.008], [7.317, 5.355, 1.333], [6.296, 10.281, 1.009], [9.011, 3.045, 9.473], [5.993, 1.971, 5.411], [1.103, 3.639, 4.79], [8.678, 2.036, 6.575], [8.791, 9.556, 1.63], [9.726, 4.141, 1.428], [3.713, 5.426, 2.925], [1.036, 2.423, 2.397], [3.78, 10.265, 1.209], [9.141, 3.711, 4.584], [4.264, 2.318, 1.513], [3.925, 7.613, 7.717], [4.953, 9.736, 9.485], [10.35, 7.611, 1.97], [8.43, 6.125, 3.785], [3.609, 7.869, 1.918], [0.502, 7.986, 5.058], [9.035, 1.147, 3.45], [10.159, 0.2, 8.376], [10.464, 8.016, 8.475], [2.042, 7.043, 10.34], [1.624, 9.902, 6.795], [2.996, 1.937, 6.584], [3.072, 4.832, 8.552], [1.081, 9.906, 1.823], [6.895, 1.709, 10.345], [1.151, 3.16, 9.291], [4.038, 1.922, 9.108], [6.329, 4.107, 3.987], [3.845, 0.802, 3.666], [4.231, 10.611, 6.884], [8.821, 7.659, 6.513], [8.079, 10.03, 9.632], [5.575, 6.967, 3.89]], "Y": [[7.459, 0.273, 5.254], [10.361, 5.724, 5.103], [5.153, 6.148, 1.486], [1.722, 0.889, 8.44], [2.424, 7.307, 3.729], [7.33, 3.807, 6.182], [5.114, 9.286, 3.012], [10.24, 9.5, 10.407], [5.2, 5.805, 8.373], [10.226, 9.659, 3.453], [1.86, 6.819, 8.204], [0.463, 5.986, 0.781]], "Zr": [[8.361, 7.49, 2.098], [2.48, 3.896, 6.366], [2.157, 4.051, 3.06], [7.237, 7.402, 5.162], [8.198, 1.161, 8.606], [8.196, 4.19, 2.815], [2.283, 0.78, 2.166], [4.964, 0.913, 0.097]]}}, "run_times": ["melt and quench on the learned potential PET-MAD-S 1.6 (with VASP's single points, to correct its pressure), 6 runs (99 to 101 atoms): 6,629 to 9,969 s each on 4 vCPUs (AMD EPYC).", "r²SCAN+rVV10 relaxation in VASP, 6 runs (99 to 101 atoms): 341 to 854 s each on 16 vCPUs (AMD EPYC, Intel Xeon).", "r²SCAN response to a field in VASP, 4 runs (99 to 101 atoms): 1,773 to 2,328 s each on 16 vCPUs (AMD EPYC).", "r²SCAN+rVV10 force constants in VASP, 4 runs (99 to 101 atoms): 552 to 704 s each on 16 vCPUs (AMD EPYC, Intel Xeon).", "r²SCAN+rVV10 elastic constants in VASP, 6 runs (99 to 101 atoms): 915 to 1,568 s each on 16 vCPUs (AMD EPYC).", "HSE06 levels in VASP, 4 runs (99 to 101 atoms): 276 to 438 s each on 16 vCPUs (AMD EPYC).", "r²SCAN optical spectrum in VASP, 4 runs (99 to 101 atoms): 930 to 1,182 s each on 16 vCPUs (AMD EPYC, Intel Xeon)."]}